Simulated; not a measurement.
{"formula": "RbAg2VBr6", "space_group": "P1", "property": "relaxed structure and formation energy", "method": {"name": "r²SCAN+U+rVV10 (U = 1 eV on V)", "program": "dft", "known_error": "On oxides and halides with a U in our tests, it missed measured formation enthalpies by 0.03 eV per atom and volumes by 2% on average. Its competing phases and elements may have used any of our builds. Put on one zero, their energies agreed within 0.13 meV per atom in nine of ten, but about one magnetic run in fifty ended in another state."}, "notes": ["A learned potential took the relaxation's first steps, and DFT finished it. No distortion of lower symmetry was looked for, except any that an order of spins or orbitals brings, so the crystal may be unstable against one.", "The hull is built from a list of measured and predicted phases of these elements, in the same method. Most of those were relaxed by a learned potential and then loosely by DFT, which in a few left the potential's cell as it was.", "The energies of the metals with a U, and of O₂, F₂ and Cl₂, each have a shift that is fitted to measured formation enthalpies.", "A label such as Ag1 counts that element's sites, in the structure's order.", "The formation energy is relative to bcc Rb, fcc Ag, V's fitted energy and solid Br₂.", "Our list of phases has no other structure of this formula, so none was compared.", "In our tests on five chlorides and bromides, the gap in r²SCAN with a U was up to 1.5 eV too narrow.", "r²SCAN+U+rVV10 can choose the wrong magnetic order, or give one to a crystal that really has none.", "With a U, an order of the d orbitals can distort a crystal far more than it really does."], "caution": "Some of these results are doubtful; see the notes after them.", "structure": {"cell": {"a": 7.062, "b": 7.128, "c": 7.681, "alpha": 63.48, "beta": 63.62, "gamma": 60.6}, "sites": [["Rb", "1a", 0, 0, 0], ["Ag", "1a", 0.1844, 0.177, 0.446], ["Ag", "1a", 0.7128, 0.7168, 0.8443], ["V", "1a", 0.5231, 0.5298, 0.4081], ["Br", "1a", 0.1487, 0.7425, 0.6337], ["Br", "1a", 0.3719, 0.5201, 0.172], ["Br", "1a", 0.4702, 0.1437, 0.632], ["Br", "1a", 0.5227, 0.9211, 0.1726], ["Br", "1a", 0.749, 0.4614, 0.636], ["Br", "1a", 0.9195, 0.3824, 0.1722]], "relaxed_in": "r²SCAN+U+rVV10 (U = 1 eV on V)", "before_relaxation": {"source": "a calculated one from the Alexandria database", "space_group": "R3", "cell": {"a": 7.278, "c": 19.985}, "sites": [["Rb", "3a", 0, 0, 0], ["Ag", "3a", 0, 0, 0.1901], ["Ag", "3a", 0, 0, 0.7216], ["V", "3a", 0, 0, 0.5272], ["Br", "9b", 0.0109, 0.3026, 0.4543], ["Br", "9b", 0.1016, 0.7413, 0.272]]}}, "values": {"formation_energy_eV_per_atom": -0.943, "energy_above_hull_meV_per_atom": 70, "band_gap_eV": 0.56, "gap_is_direct": false, "least_direct_gap_eV": 0.68, "density_g_per_cm3": 4.79, "volume_Å3_per_atom": 28.86, "magnetic_order": "ferromagnetic", "kind_of_order_is_decided_in_this_method": false, "net_moment_μB_per_formula_unit": 2.0, "dimensions_of_bonding": 3, "is_polar": true, "nearest_neighbours_Å": {"V–Br": 2.52, "Ag–Br": 2.78, "Rb–Br": 3.25}, "neighbours": {"Rb": "6 Br at 3.25 to 3.53 Å and 1 Ag at 3.65 Å [RbBr₆ octahedron, angles 78 to 111°; 3 more Br at 4.16 to 4.26 Å]", "Ag1": "6 Br at 2.82 to 2.88 Å and 1 Rb at 3.65 Å [AgBr₆ octahedron, angles 74 to 103°]", "Ag2": "6 Br at 2.78 to 2.98 Å", "V": "6 Br at 2.52 to 2.62 Å [VBr₆ octahedron, angles 83 to 100°]", "Br1, Br2, Br3, Br4, Br5 and Br6": "1 V at 2.52 to 2.62 Å, 2 Ag at 2.78 to 2.98 Å and 1 Rb at 3.25 to 3.53 Å"}, "shortest_distances_of_other_pairs_Å": {"Ag–V": 3.71}, "lowest_mixture_of_other_formulas": [{"formula": "Rb3V2Br9", "space_group": "P6_3/mmc", "share_of_atoms": 0.467, "formation_energy_eV_per_atom": -1.499, "structure_is_from": "the Materials Project"}, {"formula": "AgBr", "space_group": "Fm-3m", "share_of_atoms": 0.4, "formation_energy_eV_per_atom": -0.436, "structure_is_from": "the Materials Project"}, {"formula": "VBr3", "space_group": "P-1", "share_of_atoms": 0.133, "formation_energy_eV_per_atom": -1.048, "structure_is_by_analogy": true}], "energy_above_that_mixture_meV_per_atom": 70}, "notes_on_the_results": {"notes": ["The crystal's relaxation began in space group R3 with 10 atoms in the primitive cell, and didn't keep that symmetry.", "Through its 6 Br, Ag1 shares edges with 3 V, and corners with 6 Ag (Ag–Br–Ag 118 to 160°). Through its 6 Br, Ag2 shares a face with 1 V, and corners with 6 Ag (Ag–Br–Ag 118 to 160°) and 3 V. Through its 6 Br, V shares a face with 1 Ag, edges with 3 Ag, and corners with 3 Ag. That count leaves out Rb.", "The magnetic order is undecided, since the lowest states are too close to rank with confidence. The spins lie 7.1 Å or more apart and hardly couple, so they would be paramagnetic at all but the lowest temperatures.", "The gap depends on the order: in r²SCAN+U+rVV10 and on the same k-points, another state, with opposed spins and no net moment, has a gap that is 0.07 eV wider.", "Occupations of the d shells' natural orbitals, out of 1 for each spin, with U = 1 eV on V: V, majority 0.99 × 2, 0.33, 0.29, 0.17 and minority 0.23, 0.22, 0.09, 0.06, 0.05.", "The electrons with a U may settle in several states, and this is the lowest that a search found in this cell. The orbitals with a U have less symmetry than the starting structure, and the atoms were free to follow.", "The band gap is indirect, from the zone-boundary point k = (0.5, 0.5, 0) to the zone-boundary point k = (0.5, 0, 0). Both edges of the gap belong to the majority spin. The least direct gap within one spin lies at the zone-boundary point k = (0.5, 0.5, 0). Here k is in the reciprocal axes of the conventional cell."]}, "run_times": {"relaxation_and_ground_state": ["The learned potential PET-OMat, first guess at the structure, which DFT may not use (10 atoms): 8 s on 4 vCPUs (Intel Xeon).", "r²SCAN+U+rVV10 single point (10 atoms, 50 k-points, spin-polarised): 2.1 min on 4 vCPUs (Intel Xeon).", "r²SCAN+U+rVV10 search for the lowest filling of the orbitals, 3 runs (10 atoms, spin-polarised, light settings): from 43 s to 5.9 min (both of those: 12 k-points) on 4 vCPUs (Intel Xeon), summing to 9.9 min.", "r²SCAN+U+rVV10 single point, 6 runs (10 atoms): from 30 s (3×3×3 k-mesh, spin-polarised, light settings) to 84 s (50 k-points, spin-polarised) on 4 vCPUs (Intel Xeon), summing to 5.5 min.", "r²SCAN+U+rVV10 single point, 12 runs (spin-polarised): from 16 s (10 atoms, 4×4×4 k-mesh, light settings) to 2.7 min (20 atoms, 72 k-points) on 16 vCPUs (Intel Xeon), summing to 10 min.", "r²SCAN+U+rVV10 relaxation, 5 runs (10 atoms, spin-polarised): from 47 s (4×4×4 k-mesh, 7 steps) to 1.8 min (4×4×4 k-mesh, 10 steps) on 16 vCPUs (Intel Xeon), summing to 6.0 min.", "r²SCAN+U+rVV10 single point with band energies, 2 runs (10 atoms, 144 k-points, spin-polarised): 38 s (bands at 14 k-points) and 76 s (bands at 261 k-points) on 16 vCPUs (Intel Xeon).", "Together these used 6.1 vCPU-hours."]}}